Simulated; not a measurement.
{"formula": "Cs2SnI6", "space_group": "Fm-3m", "property": "the band gap as a Kohn–Sham gap plus an explicit derivative discontinuity", "method": {"name": "the GLLB-SC potential, starting from the crystal as relaxed in r²SCAN+rVV10", "program": "GPAW 26.7.0", "run_in": "GLLB-SC", "in_general": "Kuisma and colleagues' potential (2010) models exact exchange, and jumps when an electron is added. It runs self-consistently on the ground state's structure, in any antiferromagnetic order, without spin–orbit coupling. Against measured gaps (Tran and Blaha's list, 2017), at measured cells, ours err by 0.35 eV without bias for 29 common s–p semiconductors. They average 0.8 eV too high for 19 wide-gap insulators, and 0.9 too low for four copper(I) compounds. GPAW gives the levels and the discontinuity, and our own scripts find the band edges. Any check in JDFTx uses pseudopotentials from an atomic solver of our own, since it can't read GPAW's files."}, "structure": {"cell": {"a": 11.613}, "sites": [["Cs", "8c", 0.25, 0.25, 0.25], ["Sn", "4a", 0, 0, 0], ["I", "24e", 0.2474, 0, 0]], "relaxed_in": "r²SCAN+rVV10", "starting_structure": "a measured one from the Crystallography Open Database"}, "values": {"band_gap_in_GLLB-SC_in_eV": 0.61, "excess_of_the_least_direct_gap_over_the_band_gap_in_GLLB-SC_in_eV": 0}, "notes_on_the_results": {"notes": ["Band gap in GLLB-SC, by GPAW, on the structure that r²SCAN+rVV10 gave: 0.61 eV, direct, at Γ.", "The Kohn–Sham levels lie 0.39 eV apart, and the derivative discontinuity raises the empty ones by 0.22 eV.", "Band gap in r²SCAN+rVV10 itself, by our DFT code in the ground state: 0.26 eV, direct, at Γ."]}, "run_times": {"this_calculation": ["GPAW, GLLB-SC ground state and band-edge search (9 atoms, 4×4×4 k-mesh): 2.8 min on 16 vCPUs (AMD EPYC)."]}}